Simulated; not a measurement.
{"formula": "Ba2SnTeS5", "space_group": "Cmc2_1", "property": "lattice thermal conductivity", "of": {"temperature_K": 300}, "method": {"name": "harmonic phonons by finite displacements in r²SCAN+rVV10", "program": "Our DFT code for the forces and phonopy 4.13 for the interpolation, with our own scripts for the force constants and sums", "known_error": "In our tests of r²SCAN, 11 of 136 crystals with a measured structure had an imaginary mode, and in 7 crystals whose lowest mode was at 20i to 73i cm⁻¹, VASP's lay within 9 cm⁻¹ of it."}, "notes": ["The electrons are smeared by 0.15 eV, which weakens any anomaly that comes from the Fermi surface.", "In a metal an imaginary mode can depend on the functional: in our test on a compound without moments, one of about 70i cm⁻¹ in r²SCAN was a real 75 in PBEsol.", "The k-points can move a metal's low modes far: in our tests a denser mesh raised one by half in one metal, and made a large imaginary one real in another.", "Wavevectors q are in the reciprocal axes of the conventional cell. After ≡ comes the shortest equivalent one.", "The values leave out spin–orbit coupling."], "caution": "Some of these results are doubtful; see the notes after them.", "structure": {"cell": {"a": 4.601, "b": 17.375, "c": 12.555}, "sites": [["Ba", "4a", 0, 0.1064, 0], ["Ba", "4a", 0, 0.1376, 0.3642], ["Sn", "4a", 0, 0.4448, 0.2589], ["Te", "4a", 0, 0.2159, 0.6433], ["S", "4a", 0, 0.029, 0.6823], ["S", "4a", 0, 0.2893, 0.0509], ["S", "4a", 0, 0.3208, 0.3507], ["S", "4a", 0, 0.3524, 0.6783], ["S", "4a", 0, 0.481, 0.9249]], "relaxed_in": "r²SCAN+rVV10", "starting_structure": "a calculated one from the Alexandria database"}, "values": {"conductivity_W_per_m_K": null}, "ground_state": {"method": "r²SCAN+rVV10", "program": "our DFT code", "energy_above_hull_meV_per_atom": 90, "magnetic_order": "none"}, "notes_on_the_results": {"notes": ["No conductivity was calculated, since the Boltzmann equation needs every phonon to be real.", "The imaginary modes weren't calculated again with more k-points, although too few can make one where the bands are steep.", "There are imaginary modes at 6 of the 6 wavevectors that were calculated. The lowest calculated mode is 77i cm⁻¹ at the zone-boundary point q = (1, 0, 0) ≡ (0, 1, 0). It has 73% of its kinetic energy on S and 19% on Te, and moves the atoms mostly along a. S moves furthest. So the crystal, as calculated, would distort at 0 K, unless zero-point motion prevents it. Heat can make such a structure stable, which harmonic phonons can't show."]}, "run_times": {"this_property": ["Our DFT code, r²SCAN+rVV10 single point, 145 runs: from 12 s (18 atoms, 96 k-points) to 2.9 min (36 atoms, 48 k-points) on 16 vCPUs, summing to 85 min.", "phonopy, phonon spectrum and thermal properties from given force constants (18 atoms): 2 s on 4 vCPUs (Intel Xeon).", "phonopy, phonon density of states from given force constants (18 atoms): 2 s on 4 vCPUs (Intel Xeon).", "Together these used 23 vCPU-hours."]}}